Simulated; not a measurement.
{"formula": "LaCrSeO6", "space_group": "P-31c", "property": "magnetic ordering temperature, exchange couplings and magnons", "method": {"name": "r²SCAN+U (U = 1 eV on Cr) fit to collinear orders' energies, with a classical Monte Carlo", "program": "The DFT code and UppASD 6.0.2", "known_error": "On oxides and fluorides with a U it was mostly too low, and came within a quarter of the measured ordering temperature for 7 of 9 in our first test but only 1 of 11 in a second, where it gave 0.1 to 2 times the measured one, and it was far too high for a ferromagnetic iodide."}, "notes": ["These values belong to the calculated collinear order, which may well not be the real one, and another order would have others.", "The couplings are from the energies of collinear orders, with the relaxed crystal held. 10 runs were made, in cells of up to 36 atoms. The k-meshes have 24 to 48 points.", "The model leaves out anisotropy, which can hold a collinear order against a small gain.", "The Curie–Weiss temperature is much rougher than an ordering temperature, and can have the wrong sign where couplings compete.", "A coupling's neighbours are the number of such pairs that an atom of its first site has, on average.", "With the same couplings, quantum spins S would have mean-field and Curie–Weiss temperatures (S + 1)/S times as large as these classical ones.", "With a U the couplings and magnons may still be too strong. Classical spins order too low, which can hide that in the temperature.", "The remaining notes are on the crystal's structure and ground state.", "In our tests on oxides, the gap in r²SCAN with a U missed measured ones by 0.5 eV on average, and was about as often too wide as too narrow.", "r²SCAN+U can choose the wrong magnetic order, or give one to a crystal that really has none."], "caution": "Some of these results are doubtful; see the notes after them.", "structure": {"cell": {"a": 5.02, "c": 10.336}, "sites": [["La", "2b", 0, 0, 0], ["Cr", "2c", "1/3", "2/3", 0.25], ["Se", "2d", "2/3", "1/3", 0.25], ["O", "12i", 0.0246, 0.3871, 0.6498]], "relaxed_in": "r²SCAN+U (U = 1 eV on Cr)", "starting_structure": "a calculated one from the Open Quantum Materials Database"}, "values": {"neel_temperature_K": null, "mean_field_temperature_K": null, "curie_weiss_temperature_K": -59, "model_keeps_the_order": false, "magnon_bandwidth_meV": null, "mean_spins_with_what_they_induce_μB": {"Cr": 3.0}, "chief_couplings": [{"pair": "Cr–Cr", "distance_Å": 5.02, "neighbours": 6, "spins": "67% opposed", "J_meV": -2.57}, {"pair": "Cr–Cr", "distance_Å": 5.92, "neighbours": 6, "spins": "half opposed", "J_meV": 0.01}, {"pair": "Cr–Cr", "distance_Å": 7.77, "neighbours": 6, "spins": "half opposed", "J_meV": 0.0}]}, "ground_state": {"method": "r²SCAN+U", "program": "dft", "energy_above_hull_meV_per_atom": 52, "magnetic_order": "antiferromagnetic"}, "notes_on_the_results": {"notes": ["They are fitted to E = −Σ J e·e over pairs of unit vectors, so a positive J favours parallel spins. There are 3 couplings, out to 7.8 Å, which take in those of longer bonds. The fit misses the energies by 0.00 meV per spin, where those energies span 10 meV per spin.", "All of one atom's couplings add up to: Cr +5.13 meV. In such a sum each counts as positive where it favours this order. In the model, parallel spins lie 10 meV per spin above this order, with the structure held.", "Cooled in UppASD, the model ends in a spiral or canted state, 1.3 meV per spin below this order. That gain is 33.3% of the cooled state's energy. In that state the Cr–Cr pairs at 5.02 Å that are parallel in this order have a mean cosine of −0.50, and the Cr–Cr pairs at 5.02 Å that are opposed in this order have a mean cosine of −0.50.", "In a classical Monte Carlo (UppASD) the cooled state orders at 9.3 K, against 30 K in mean field. Since that state isn't the collinear order that was calculated, neither of its temperatures is given as a value. Its layers or chains are hardly coupled, or their couplings cancel, and a lone layer or chain of such spins never quite orders. So the Monte Carlo's figure is only an estimate: the temperature at which the order spreads across the finite sample that was simulated, or across one of its layers. Whether and where the real crystal orders would depend on its anisotropy and on quantum fluctuations, which are left out."]}, "run_times": {"this_property": ["r²SCAN+U single point, 8 runs (36 atoms, spin-polarised): from 15 s to 40 s (both of those: 24 k-points) on 16 vCPUs, summing to 3.4 min.", "r²SCAN+U single point, 2 runs (18 atoms, 48 k-points, spin-polarised): 15 to 31 s each on 4 vCPUs (AMD EPYC).", "UppASD, classical Heisenberg Monte Carlo temperature scan with the model's ground state (4 spins and 36 couplings per cell, supercells of some thousands of spins): 2.1 min on 16 vCPUs (AMD EPYC).", "Together these used 91 vCPU-minutes."]}}